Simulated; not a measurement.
{"formula": "Bi2Mo3O10(TeO3)2", "space_group": "C2/c", "property": "electric field gradients and quadrupole couplings", "method": {"name": "r²SCAN", "program": "dft", "known_error": "In our tests on 74 crystals, 83 quadrupole couplings of various elements lay typically 10% from the measured ones, and within 25% four times in five, though small ones can be far off."}, "notes": ["The gradients are for atoms at rest. Vzz is the tensor's principal value of largest size. A coupling is the size of eQVzz/h, for the isotope's tabulated quadrupole moment Q (Stone, IAEA, INDC(NDS)-0833, 2021, and for Bi arXiv:2503.19488). A site's number counts its element's sites in the structure's order. The gradients are calculated with harder PAW data than usual, which can change the gradients at elements other than Bi by about a tenth.", "Spin–orbit coupling is left out, which can move the gradients at and beside Bi and Te. In our tests it moved some heavy elements' by next to nothing, and Bi's in Bi₂Se₃ by over half."], "caution": "Some of these results are doubtful; see the notes after them.", "values": {"sites": {"Bi": {"Vzz_1e21_V_per_m2": 33.6, "asymmetry": 0.75, "Vzz_axis": "at 84° to its shortest bond (to O)", "isotope": "209Bi", "quadrupole_coupling_size_MHz": 343, "highest_NQR_line_MHz": 54.4}, "Mo1": {"Vzz_1e21_V_per_m2": 4.22, "asymmetry": 0.98, "isotope": "95Mo", "quadrupole_coupling_size_MHz": 2.25, "highest_NQR_line_MHz": 0.596}, "Mo2": {"Vzz_1e21_V_per_m2": -14.4, "asymmetry": 0.49, "isotope": "95Mo", "quadrupole_coupling_size_MHz": 7.65, "highest_NQR_line_MHz": 2.2}, "Te": {"Vzz_1e21_V_per_m2": -52.8, "asymmetry": 0.52}, "O1": {"Vzz_1e21_V_per_m2": -3.94, "asymmetry": 0.94, "isotope": "17O", "quadrupole_coupling_size_MHz": 2.44, "highest_NQR_line_MHz": 0.651}, "O2": {"Vzz_1e21_V_per_m2": -2.5, "asymmetry": 0.95, "isotope": "17O", "quadrupole_coupling_size_MHz": 1.54, "highest_NQR_line_MHz": 0.412}, "O3": {"Vzz_1e21_V_per_m2": -7.39, "asymmetry": 0.95, "isotope": "17O", "quadrupole_coupling_size_MHz": 4.57, "highest_NQR_line_MHz": 1.22}, "O4": {"Vzz_1e21_V_per_m2": 11.6, "asymmetry": 0.48, "isotope": "17O", "quadrupole_coupling_size_MHz": 7.16, "highest_NQR_line_MHz": 2.06}, "O5": {"Vzz_1e21_V_per_m2": 1.73, "asymmetry": 0.92, "isotope": "17O", "quadrupole_coupling_size_MHz": 1.07, "highest_NQR_line_MHz": 0.286}, "O6": {"Vzz_1e21_V_per_m2": 10.8, "asymmetry": 0.41, "isotope": "17O", "quadrupole_coupling_size_MHz": 6.68, "highest_NQR_line_MHz": 1.94}, "O7": {"Vzz_1e21_V_per_m2": -5.8, "asymmetry": 0.71, "isotope": "17O", "quadrupole_coupling_size_MHz": 3.59, "highest_NQR_line_MHz": 0.997}, "O8": {"Vzz_1e21_V_per_m2": 2.68, "asymmetry": 0.73, "isotope": "17O", "quadrupole_coupling_size_MHz": 1.66, "highest_NQR_line_MHz": 0.459}}}, "structure": {"cell": {"a": 21.214, "b": 5.632, "c": 12.935, "beta": 123.95}, "sites": [["Bi", "8f", 0.2193, 0.1871, 0.3418], ["Mo", "4e", 0, 0.3568, 0.25], ["Mo", "8f", 0.1294, 0.1519, 0.9677], ["Te", "8f", 0.0941, 0.2994, 0.6572], ["O", "8f", 0.0437, 0.3322, 0.8777], ["O", "8f", 0.0453, 0.1646, 0.3754], ["O", "8f", 0.087, 0.4249, 0.2435], ["O", "8f", 0.1207, 0.1059, 0.7939], ["O", "8f", 0.1266, 0.065, 0.098], ["O", "8f", 0.1934, 0.3961, 0.7182], ["O", "8f", 0.1943, 0.1164, 0.49], ["O", "8f", 0.1977, 0.3723, 0.0299]], "relaxed_in": "r²SCAN", "starting_structure": "a guess, made by putting other elements into another crystal's structure, and relaxing or resizing it with learned potentials"}, "ground_state": {"method": "r²SCAN", "program": "dft", "energy_above_hull_meV_per_atom": 0, "magnetic_order": "none"}, "notes_on_the_results": {"notes": ["By Löwdin's projections, Bi's p orbital along the axis of Vzz holds 0.46 electrons, and the two across it 0.51 each on average. These counts move charge from anions to cations, so they compare only between sites with like neighbours, and to about 0.03 electron. In our tests an imbalance of under 0.2 electron followed the gradient poorly.", "Where the asymmetry is near 1, Vzz's sign and axis say little.", "The remaining notes are on the crystal's structure and ground state.", "Without spin–orbit coupling, a wide gap in r²SCAN of an oxide of Bi is typically within about 10% of the measured edge of absorption."]}, "run_times": {"this_property": ["r²SCAN single point with electric field gradients (46 atoms, 60 k-points, 800 eV cutoff): 27 s on 16 vCPUs (AMD EPYC).", "r²SCAN single point (46 atoms, 60 k-points): 28 s on 16 vCPUs (AMD EPYC).", "Together these used 15 vCPU-minutes."]}}